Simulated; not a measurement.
{"formula": "Ba2ZrS4", "space_group": "I4/mmm", "property": "point defect", "of": {"defect": "Al on Zr's site"}, "method": {"name": "r²SCAN+rVV10 supercell at one k-point, searched from several starting structures in PBEsol, corrected for its size, and set against HSE06's band edges", "program": "VASP 6.6.1, with our DFT code for the band edges and the permittivity, and pydefect 0.10.1 for the correction", "known_error": "Twenty-four acceptors' levels were 0.26 eV from measured ones on average, and mostly too deep; formation energies were 0.5 eV off for Schottky and Frenkel pairs, nearly all in halides, and a like calculation of neutral oxygen vacancies was 0.8 eV off."}, "notes": ["Charges from +3 to −1 were calculated, in a supercell of 56 atoms whose images lie 9.9 Å apart. There, at one mean-value k-point, away from Γ, VASP relaxed 17 defect structures with PBEsol, and then, with r²SCAN+rVV10, the best at each charge that the defect held. A relaxation stops, often at its first step in the second functional, once it is predicted to gain under 4 meV more in the first or 8 meV in the second, and that gain is counted. One that runs out of steps may have up to 50 meV left. The size correction (after Kumagai and Oba) uses a static permittivity of 17 to 47 by axis."], "caution": "Some of these results are doubtful; see the notes after them.", "values": {"host_band_gap_eV": 1.36, "stable_charges": [1, 0, -1], "transition_levels": [{"charges": "+1/0", "above_valence_band_eV": null, "below_conduction_band_eV": null}, {"charges": "0/-1", "above_valence_band_eV": 0.43, "below_conduction_band_eV": 0.93}], "formation_energy_with_fermi_level_at_valence_band_top_eV": {"+3": 1.68, "+2": 1.24, "+1": null, "0": 1.43, "-1": 1.86}, "formation_energy_with_fermi_level_in_mid_gap_eV": 1.18, "growth_for_these_energies": {"favours_the_defect": "most", "chemical_potentials_from_elements_at_0_K_eV": {"Al": -3.58, "Zr": -5.54}, "in_equilibrium_with": ["solid Ba₃Zr₂S₇ from the Materials Project", "solid BaS₃ from the Materials Project", "solid Ba₅Al₂S₈ (structure by analogy)"]}, "unpaired_electrons": {"+1": 2, "0": 1, "-1": 0}}, "structure": {"cell": {"a": 4.959, "c": 15.761}, "sites": [["Ba", "4e", 0, 0, 0.3582], ["Zr", "2a", 0, 0, 0], ["S", "4c", 0, 0.5, 0], ["S", "4e", 0, 0, 0.1636]], "relaxed_in": "r²SCAN+rVV10", "starting_structure": "a calculated one from the Materials Project"}, "ground_state": {"method": "r²SCAN+rVV10", "program": "our DFT code", "energy_above_hull_meV_per_atom": 0, "magnetic_order": "none"}, "notes_on_the_results": {"notes": ["The perfect crystal gains by a distortion that a defect or a carrier set off in another calculation, so it is probably unstable at 0 K, and these numbers are for the undistorted form.", "Aligned by the mean electrostatic potential, HSE06's valence-band top lies 0.35 eV below r²SCAN+rVV10's, and its conduction-band bottom 0.12 eV above r²SCAN+rVV10's, whose gap is 0.89 eV with the supercell's settings. Unless it is said below, a deep level stays put while those edges move, so its depth changes by that edge's shift.", "At a charge of −1, it has 6 S at 2.43 to 2.47 Å, where Zr had 6 S at 2.48 to 2.58 Å. At a charge of 0, with one unpaired electron and 55% of the atoms' spin on six S, it has 6 S at 2.43 Å, where Zr had 6 S at 2.48 to 2.58 Å. At a charge of +1, with two unpaired electrons and 56% of the atoms' spin on six S, it has 6 S at 2.38 to 2.43 Å, where Zr had 6 S at 2.48 to 2.58 Å.", "At a charge of +3 it or the atoms near it can rearrange, but the best such structure that was found misses being stable by 0.61 eV where it comes nearest: it has 6 S at 2.31 to 2.40 Å, where Zr had 6 S at 2.48 to 2.58 Å, and 2 S atoms have moved 0.7 to 0.8 Å off their sites, and two S have formed a bond of 2.09 Å.", "The following capture's numbers are only for information, and aren't settled, since its level may in truth be shallow. At a charge of 0 the defect can capture an electron from the conduction-band bottom, which frees 0.93 eV. The atoms then move, by 2.7 amu^½ Å in mass-weighted distance, and give 0.26 eV to phonons, so the emission peaks at 0.66 eV. Of that relaxation, 0.18 eV is the correction for the cell's size, mostly for the ions' polarisation beyond it. The motion and its forces are only those within the cell. By the forces that set off that motion, the phonons' mean energy is 25 meV, and so the Huang–Rhys factor is 10. That makes the band 0.19 eV wide at half its height in the cold, and 0.29 eV at 300 K. The two states' parabolas cross 0.41 eV up, which is the classical barrier to capture without light. Any error in HSE06's gap passes into these energies.", "These numbers aren't settled, and are only for information. With the Fermi level at the valence-band top, the formation energy came out at 1.07 eV at a charge of +1. Counted from the valence-band top, the runs put the level (+1/0) at 0.37 eV.", "The energy at a charge of +1 and the levels beside it aren't settled, since they turn on whether one of its orbitals shifts with a band edge from r²SCAN to HSE06. The depth of the level (0/−1) is nearly all the valence-band top's move to HSE06's and the size correction, so it may in truth be shallow. Each charge's spin was chosen at a k-point that splits degenerate levels, and in PBEsol unless another came close there, so a higher one may be the true one. Only the nearest neighbours are listed, so longer bonds may be left out.", "The remaining notes are on the crystal's structure and ground state.", "At its size, the gap in r²SCAN+rVV10 is typically 20 to 40% too narrow, by our tests, and can be under half the real one."]}, "run_times": {"this_property": ["Our DFT code, r²SCAN single point, 2 runs (7 atoms): 6 s (75 k-points) and 11 s (243 k-points) on 4 vCPUs (AMD EPYC).", "Our DFT code, r²SCAN single point with band energies, 3 runs (7 atoms, 147 k-points): from 7 s (bands at 4 k-points) to 12 s (bands at 66 k-points) on 4 vCPUs (AMD EPYC), summing to 28 s.", "Our DFT code, HSE06 single point with band energies (7 atoms, 72 k-points, bands at 1 k-point): 32 s on 16 vCPUs (AMD EPYC).", "Our DFT code, r²SCAN DFPT Γ-point phonons, permittivity and Born charges with their ground state (7 atoms, 147 k-points, 1,176-point k-mesh for the density and further k-points of its own for the field's response): 52 s on 16 vCPUs (AMD EPYC).", "Our DFT code, r²SCAN DFPT Γ-point phonons with their ground state (7 atoms, 512 k-points): 44 s on 16 vCPUs (AMD EPYC).", "pydefect, finite-size charge corrections, 26 runs: 2 to 4 s each on 4 vCPUs (AMD EPYC), summing to 68 s.", "Its runs, timed or not, include those on the perfect crystal, and any on an element, but not those behind its hull of competing phases."]}}